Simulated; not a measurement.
{"formula": "CdZrF6", "space_group": "Fm-3m", "property": "elastic stiffness", "method": {"name": "r²SCAN, from the stresses under strains of about 1% with the atoms relaxed, at 0 K", "program": "dft", "known_error": "In our tests of r²SCAN on semiconductors and insulators without moments, the bulk modulus was typically 6% from the measured one (167 crystals), and the shear modulus 4%, mostly too high (57)."}, "notes": ["The constants are the independent ones, in Voigt's notation.", "The first three moduli are a polycrystal's, as Hill's means of Reuss's and Voigt's bounds, and they give the sound speeds and the Debye temperature. The hydrostatic bulk modulus is a single crystal's, in the limit of zero pressure. The minimum conductivity is Cahill's estimate of what vibrations alone would carry in the same solid fully disordered, at high temperature, and isn't the crystal's.", "An elastically stable crystal can still have unstable vibrations.", "The remaining notes are on the crystal's structure and ground state.", "The gap of a halide in r²SCAN is typically 25 to 35% too narrow, by our tests."], "caution": "Some of these results are doubtful; see the notes after them.", "values": {"bulk_modulus_GPa": 74.7, "shear_modulus_GPa": 23.5, "young_modulus_GPa": 63.8, "poisson_ratio": 0.36, "elastically_stable": true, "elastic_constants_GPa": {"C11": 172, "C12": 26.1, "C44": 8.3}, "density_g_per_cm3": 3.48, "hydrostatic_bulk_modulus_GPa": 74.7, "bulk_modulus_bounds_GPa": [74.7, 74.7], "shear_modulus_bounds_GPa": [12.8, 34.1], "universal_anisotropy_index": 8.3, "bulk_over_shear_modulus": 3.18, "young_moduli_along_x_y_z_GPa": [165, 165, 165], "linear_compressibilities_along_x_y_z_per_TPa": [4.46, 4.46, 4.46], "longitudinal_sound_speed_km_per_s": 5.52, "transverse_sound_speed_km_per_s": 2.6, "mean_sound_speed_km_per_s": 2.92, "debye_temperature_K": 326, "minimum_lattice_thermal_conductivity_W_per_m_K": 0.84}, "structure": {"cell": {"a": 8.463}, "sites": [["Cd", "4a", 0, 0, 0], ["Zr", "4b", 0.5, 0.5, 0.5], ["F", "24e", 0.2621, 0, 0]], "relaxed_in": "r²SCAN", "starting_structure": "a calculated one from the Open Quantum Materials Database"}, "ground_state": {"method": "r²SCAN", "program": "dft", "energy_above_hull_meV_per_atom": 37, "magnetic_order": "none"}, "notes_on_the_results": {"notes": ["The crystal is so anisotropic that its polycrystal's shear modulus, and what follows from that, is only a rough guide."]}, "run_times": {"this_property": ["r²SCAN relaxation in a fixed cell for the elastic constants, 2 runs (8 atoms, 5×5×5 k-mesh, 3 steps): 12 s each on 4 vCPUs (AMD EPYC)."]}}